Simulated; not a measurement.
{"subject": "Diffusion of Ru as an interstitial along the Σ5 (310)[001] symmetric tilt boundary of TiN (rock salt)", "series": ["Interstitials diffusing along the Σ5 (310)[001] symmetric tilt boundary of TiN (rock salt), in which the moving element changes", "Diffusion of Ru as an interstitial along grain boundaries of TiN (rock salt), in which the boundary changes"], "method": "Plane-wave PAW r²SCAN, at a cutoff of 510 eV, with no spin–orbit coupling, zero-point energy, tunnelling or entropy. The periodic cell has 152 sites and one defect, 7.9 Å from its images. Its size is fixed, as are the atoms at its second boundary, 13.4 Å away. The perfect crystal's cell has 128 sites, and meshes that are about as dense. The perfect crystal's lowest form was also relaxed in r²SCAN in a cell of 432 sites. That changes its lowest energy by -0.20 eV in r²SCAN, and the segregation energies count from there. PBEsol and RPBE take r²SCAN's change. The perfect crystal's barriers are still the smaller cell's. A learned potential proposed the defect's forms and the hops between them, some of several atoms at once, within about 4.5 Å of the boundary. An optimiser of ours then relaxed on r²SCAN's forces the forms that might be lowest, and the forms and saddles of the lowest routes, aiming at 0.03 eV/Å, on 6 k-points and with a Gaussian smearing of 0.25 eV. Those runs had no spin. For some lesser hop it found only a path that stays under the route's top, and no saddle. Hops in which atoms pass from site to site in a ring round the cell were left out. Each relaxed hop was traced from end to end, in steps that move no atom by more than about 1 Å, so a short one may have no points but its ends and its top. No frequencies were calculated. Each energy is a single point on 36 k-points, with a search for lower electronic states, extrapolated from a smearing of 0.15 eV. There the program solves a few k-points and interpolates to the rest, and the search's trials take a coarser mesh. The other methods are such single points on r²SCAN's deciding structures, on 36 k-points, scaled to their own volume of TiN: PBEsol (480 eV, lengths × 0.9931) and RPBE (480 eV, lengths × 1.01). Lengths, charges and moments are r²SCAN's. A route is a chain of hops that carries Ru on without end, at least partly along the named direction, and its migration barrier is its highest point over that defect's lowest form. Each migration barrier counts from the lowest state in its own cell, so where the boundary binds the mover it can have a higher one than the crystal and still carry more.", "known_errors": "In random cases without a gap, a second search, twice as hard and on another potential, changed the easiest direction's value by 0.03 eV on average (2% of the mean value), and by over 0.1 eV in 4 of 32, and the other direction's by 0.02 eV on average (1% of the mean value), and by over 0.1 eV in 3 of 32. In tests, mostly of metals' grain boundaries, a new search in a cell of about twice the area changed the easiest direction's value by 0.15 eV on average (8% of the mean value), and by over 0.1 eV in 7 of 12, and the other direction's by 0.13 eV on average (6% of the mean value), and by over 0.1 eV in 3 of 11. One ordered boundary or interface at 0 K isn't a real one, which is more disordered and has many routes. ", "lab_check": "Too few measurements could be compared to pass or fail our migration barriers in conducting compounds. The mean error of r²SCAN was 1.56 eV for 3 loosely measured activation energies of guests in films of TiN (205% of their size, with all of ours too high). Such measurements disagree widely, and a film may have open gaps between its grains.", "clean_boundary": {"method": "r²SCAN", "crystal": "rock salt", "sigma": 5, "disorientation_deg": 36.87, "energy_J_m2": 1.994, "excess_volume_A": 0.64, "work_of_separation_J_m2": 2.0, "roomiest_hole_radius_A": 2.1, "roomiest_hole_radius_in_the_bulk_A": 1.83, "repeat_in_coincidence_cells": 1, "found_by": "A search of 609 trials on interatomic potentials, ranked by the learned PET-MAD, varied the grains' slide, the boundary's number of atoms and its repeat, at the crystal's composition. r²SCAN relaxed the lowest candidates, and this is the lowest of those that ended soundly, or the simplest that ties with it. Another form lies within 3% of its energy."}, "doubts": ["Some of these results are doubtful; see the notes after them."], "in_the_perfect_crystal": [{"defect": "Ru as an interstitial", "searched": {"PET-MAD": {"starts": 22, "forms": 2, "paths": 54}, "r²SCAN": {"forms": 1, "paths": 1}}, "forms": [{"form": "A", "Ru": {"neighbours_A": {"N": [1.96, 1.96, 1.96], "Ti": [2.05]}, "next_atom_beyond_those_A": 2.41, "Voronoi_volume_A3": 9.4, "Bader_charge_e": 0.15}, "atoms_between_sites": ["Ru", "Ti"], "host_atoms_well_off_their_sites": 1, "over_the_lowest_form_eV": {"r²SCAN": 0.0}}], "main_hops": [{"hop": 1, "between_forms": ["A", "A"], "atoms_that_move_A": [["Ru", 1.73], ["Ti", 0.83], ["Ti", 0.82]], "Ru_at_the_top": {"neighbours_A": {"N": [1.91, 1.91], "Ti": [1.98]}, "next_atom_beyond_those_A": 2.27, "Voronoi_volume_A3": 9.3, "Bader_charge_e": -0.0}, "top_over_its_two_ends_eV": {"r²SCAN": [0.67, 0.67]}, "top_over_the_lowest_form_eV": {"r²SCAN": 0.67}}], "lowest_route_in_any_direction": {"hops_in_a_repeat": 2, "repeat_A": 3.0, "highest_hop": 1, "migration_barrier_eV": {"r²SCAN": 0.67, "PBEsol": 0.71, "RPBE": 0.68}}}], "at_the_boundary": [{"defect": "Ru as an interstitial", "searched": {"PET-MAD": {"starts": 77, "forms": 30, "paths": 823}, "r²SCAN": {"forms": 11, "paths": 7, "further_tops_looked_at": 43}}, "forms": [{"form": "A", "Ru": {"height_A": 0.56, "neighbours_A": {"N": [1.98, 2.07, 2.07]}, "next_atom_beyond_those_A": 2.33, "Voronoi_volume_A3": 11.0, "Bader_charge_e": -0.43}, "over_the_lowest_form_eV": {"r²SCAN": 0.0}}, {"form": "B", "Ru": {"height_A": 0.45, "neighbours_A": {"N": [2.02, 2.08, 2.09, 2.25], "Ti": [2.32]}, "next_atom_beyond_those_A": 2.58, "Voronoi_volume_A3": 10.7, "Bader_charge_e": 0.01}, "over_the_lowest_form_eV": {"r²SCAN": 0.08}}, {"form": "C", "Ru": {"height_A": 1.6, "neighbours_A": {"N": [2.05, 2.14, 2.25], "Ti": [2.3, 2.35, 2.44]}, "next_atom_beyond_those_A": 2.8, "Voronoi_volume_A3": 11.5, "Bader_charge_e": -0.31}, "atoms_between_sites": ["N", "N", "Ru", "Ti"], "host_atoms_well_off_their_sites": 3, "over_the_lowest_form_eV": {"r²SCAN": 0.88}}, {"form": "D", "Ru": {"height_A": 0.72, "neighbours_A": {"N": [1.94, 2.09, 2.15], "Ti": [2.21, 2.23, 2.35]}, "next_atom_beyond_those_A": 3.01, "Voronoi_volume_A3": 11.4, "Bader_charge_e": -0.23}, "atoms_between_sites": ["Ru", "Ti"], "host_atoms_well_off_their_sites": 1, "over_the_lowest_form_eV": {"r²SCAN": 2.35}}], "main_hops": [{"hop": 1, "between_forms": ["A", "C"], "atoms_that_move_A": [["Ru", 2.98], ["Ti", 1.47], ["N", 1.41], ["N", 1.02]], "Ru_at_the_top": {"height_A": 0.88, "neighbours_A": {"N": [1.87, 1.96, 2.39], "Ti": [2.3, 2.43, 2.49]}, "next_atom_beyond_those_A": 3.04, "Voronoi_volume_A3": 12.9, "Bader_charge_e": -0.18}, "top_over_its_two_ends_eV": {"r²SCAN": [2.61, 1.73]}, "top_over_the_lowest_form_eV": {"r²SCAN": 2.61}}, {"hop": 2, "between_forms": ["D", "C"], "atoms_that_move_A": [["N", 1.81], ["Ru", 1.07], ["N", 0.88]], "Ru_at_the_top": {"height_A": 1.21, "neighbours_A": {"N": [1.92, 1.93]}, "next_atom_beyond_those_A": 2.21, "Voronoi_volume_A3": 10.7, "Bader_charge_e": 0.14}, "top_over_its_two_ends_eV": {"r²SCAN": [0.3, 1.77]}, "top_over_the_lowest_form_eV": {"r²SCAN": 2.65}}, {"hop": 3, "between_forms": ["B", "D"], "atoms_that_move_A": [["Ti", 1.98], ["Ru", 1.85]], "Ru_at_the_top": {"height_A": 0.3, "neighbours_A": {"N": [1.91, 2.2], "Ti": [2.18, 2.21]}, "next_atom_beyond_those_A": 2.49, "Voronoi_volume_A3": 11.8, "Bader_charge_e": -0.4}, "top_over_its_two_ends_eV": {"r²SCAN": [2.83, 0.56]}, "top_over_the_lowest_form_eV": {"r²SCAN": 2.91}}, {"hop": 4, "between_forms": ["B", "B"], "atoms_that_move_A": [["Ru", 3.24]], "Ru_at_the_top": {"height_A": 0.25, "neighbours_A": {"N": [1.89], "Ti": [2.09]}, "next_atom_beyond_those_A": 2.39, "Voronoi_volume_A3": 12.4, "Bader_charge_e": -0.39}, "top_over_its_two_ends_eV": {"r²SCAN": [2.95, 2.95]}, "top_over_the_lowest_form_eV": {"r²SCAN": 3.03}}], "lowest_route_along_[001]": {"hops_in_a_repeat": 3, "repeat_A": {"[001]": 4.23, "[1-30]": 0.0}, "highest_hop": 4, "migration_barrier_eV": {"r²SCAN": 3.03, "PBEsol": 3.45, "RPBE": 2.98}}, "lowest_route_along_[1-30]": {"hops_in_a_repeat": 8, "repeat_A": {"[001]": 0.0, "[1-30]": 6.69}, "highest_hop": 3, "migration_barrier_eV": {"r²SCAN": 2.91, "PBEsol": 3.49, "RPBE": 2.83}}}], "result": {"in the perfect crystal": {"migration_barrier_eV": {"r²SCAN": 0.67, "PBEsol": 0.71, "RPBE": 0.68}}, "along [001]": {"migration_barrier_eV": {"r²SCAN": 3.03, "PBEsol": 3.45, "RPBE": 2.98}}, "along [1-30]": {"migration_barrier_eV": {"r²SCAN": 2.91, "PBEsol": 3.49, "RPBE": 2.83}}, "segregation_energy_eV_negative_if_bound": {"r²SCAN": -7.07, "PBEsol": -7.29, "RPBE": -6.57}, "easiest_top_over_the_lowest_state_in_the_perfect_crystal_eV": {"r²SCAN": -4.16, "PBEsol": -3.84, "RPBE": -3.73}, "easiest_direction_less_the_perfect_crystal_eV": {"r²SCAN": 2.24, "PBEsol": 2.74, "RPBE": 2.15}, "agreement": "The methods agree on the sign. In r²SCAN, PBEsol and RPBE the migration barrier is higher along the boundary. They span 0.59 eV, or 22% of the largest.", "with_the_segregation_energy_counted": {"about": "That difference plus the segregation energy is the change in the activation energy of the flux that this defect carries, while it's dilute and in equilibrium with the perfect crystal. A strongly bound one soon fills its sites, and then gains less. Another defect may carry more.", "easiest_direction_less_the_perfect_crystal_eV": {"r²SCAN": -4.83, "PBEsol": -4.55, "RPBE": -4.41}, "agreement": "The methods agree on the sign. In r²SCAN, PBEsol and RPBE that flux has a lower activation energy along the boundary. They span 0.42 eV, or 9% of the largest."}, "log10_rates": {"about": "The common logarithm of (kT/h) exp(−E/kT), per second, with that migration barrier as E. The prefactor is assumed, and entropies and correlation are left out, so it may be off by a few powers of ten. It's for a defect that is already there.", "at_100_C": {"easiest direction": {"r²SCAN": -26.4, "PBEsol": -33.7, "RPBE": -25.3, "spread": 8.4}, "perfect crystal": {"r²SCAN": 3.8, "PBEsol": 3.3, "RPBE": 3.7, "spread": 0.5}}, "at_400_C": {"easiest direction": {"r²SCAN": -8.6, "PBEsol": -12.7, "RPBE": -8.0, "spread": 4.7}, "perfect crystal": {"r²SCAN": 8.1, "PBEsol": 7.8, "RPBE": 8.1, "spread": 0.3}}}}, "structures": {"of": "Ru as an interstitial, at the boundary, relaxed in r²SCAN", "cell_A": [[4.2322, 6.6917, 0.0], [-4.2322, 6.6917, 0.0], [0.0, 0.0, 26.7021]], "boundary_at_z_A": 13.35, "symbols": "N Ti Ti N N Ti Ti N N Ti Ti N N Ti Ti N N Ti Ti N N Ti N Ti Ti N N Ti Ti N N Ti N Ti Ti N N Ti Ti N N Ti N Ti Ti N N Ti Ti N N Ti Ti N N Ti Ti N N Ti N Ti Ti N N Ti Ti N N Ti N Ti Ti N N Ti Ti N N Ti N Ti Ti N N Ti Ti N N Ti N Ti Ti N N Ti Ti N N Ti N Ti Ti N N Ti Ti N N Ti N Ti Ti N N Ti Ti N N Ti Ti N N Ti Ti N N Ti N Ti Ti N N Ti Ti N N Ti N Ti Ti N N Ti Ti N N Ti N Ti Ti N Ru", "lowest_form_A": [[2.12, 6.31, 0.65], [0.0, 6.26, 0.69], [2.12, 4.11, 1.06], [0.0, 4.24, 1.18], [0.0, 0.9, 25.52], [2.12, 0.76, 25.64], [0.0, 2.92, 26.01], [2.12, 2.97, 26.06], [2.12, 13.0, 0.65], [0.0, 12.96, 0.69], [2.12, 10.8, 1.06], [0.0, 10.93, 1.18], [0.0, 7.59, 25.52], [2.12, 7.46, 25.64], [0.0, 9.61, 26.01], [2.12, 9.66, 26.06], [2.12, 2.33, 2.08], [0.0, 2.36, 2.12], [2.12, 0.33, 2.56], [0.0, 0.3, 2.57], [2.12, 4.97, 3.25], [0.0, 4.98, 3.26], [0.0, 2.98, 3.99], [2.12, 2.99, 4.02], [0.0, 0.92, 4.6], [2.12, 0.94, 4.62], [0.0, 5.62, 5.28], [2.12, 5.65, 5.31], [-0.0, 3.61, 5.96], [2.12, 3.63, 5.98], [-0.0, 1.61, 6.63], [2.12, 1.61, 6.62], [2.12, 6.28, 7.28], [0.01, 6.29, 7.29], [2.12, 4.27, 7.93], [-0.0, 4.28, 7.97], [2.12, 2.28, 8.62], [-0.0, 2.3, 8.66], [2.12, 0.21, 9.22], [-0.0, 0.25, 9.27], [2.12, 4.95, 9.98], [-0.0, 4.92, 9.99], [-0.0, 2.94, 10.69], [2.12, 2.97, 10.63], [-0.03, 0.88, 11.17], [2.12, 0.77, 11.05], [0.02, 5.68, 12.13], [2.12, 5.88, 12.34], [0.05, 3.62, 12.64], [2.12, 3.77, 12.69], [2.12, 0.0, 13.98], [-0.0, 0.54, 14.08], [2.12, 2.7, 14.9], [-0.03, 2.54, 14.68], [2.12, 4.52, 15.54], [-0.02, 4.41, 15.58], [2.12, 6.44, 15.99], [-0.0, 6.46, 16.0], [2.12, 1.76, 16.71], [-0.02, 1.75, 16.7], [-0.0, 3.76, 17.44], [2.12, 3.78, 17.5], [-0.0, 5.8, 18.05], [2.12, 5.78, 18.07], [-0.0, 1.08, 18.73], [2.12, 1.07, 18.71], [-0.0, 3.08, 19.4], [2.12, 3.06, 19.44], [0.0, 5.08, 20.07], [2.12, 5.08, 20.07], [2.12, 0.4, 20.71], [0.0, 0.38, 20.75], [2.12, 2.4, 21.39], [0.0, 2.38, 21.41], [2.12, 4.38, 22.08], [-0.0, 4.35, 22.09], [2.12, 6.41, 22.67], [-0.0, 6.39, 22.7], [2.12, 1.69, 23.44], [0.0, 1.7, 23.42], [0.0, 3.69, 24.13], [2.12, 3.71, 24.15], [0.0, 5.75, 24.56], [2.12, 5.71, 24.61], [2.12, 9.02, 2.08], [-0.0, 9.05, 2.12], [2.12, 7.02, 2.56], [0.0, 6.99, 2.57], [2.12, 11.66, 3.25], [0.0, 11.67, 3.26], [0.0, 9.67, 3.99], [2.12, 9.68, 4.02], [-0.0, 7.61, 4.6], [2.12, 7.64, 4.62], [-0.0, 12.31, 5.28], [2.12, 12.34, 5.31], [0.01, 10.31, 5.96], [2.12, 10.32, 5.98], [0.0, 8.3, 6.63], [2.12, 8.3, 6.63], [2.12, 12.96, 7.27], [-0.01, 12.99, 7.29], [2.12, 10.94, 7.94], [0.0, 10.97, 7.97], [2.12, 8.96, 8.65], [0.0, 8.99, 8.66], [2.12, 6.91, 9.24], [0.0, 6.94, 9.27], [2.12, 11.6, 9.99], [0.0, 11.61, 9.99], [0.0, 9.63, 10.69], [2.12, 9.63, 10.74], [0.03, 7.57, 11.17], [2.12, 7.58, 11.21], [-0.02, 12.37, 12.13], [2.12, 12.46, 12.22], [-0.05, 10.32, 12.64], [2.12, 10.31, 12.7], [2.12, 7.12, 14.0], [0.0, 7.23, 14.08], [2.12, 9.35, 14.48], [0.03, 9.24, 14.68], [2.12, 11.09, 15.52], [0.02, 11.1, 15.58], [2.12, 13.08, 16.0], [0.0, 13.15, 16.0], [2.12, 8.45, 16.72], [0.02, 8.44, 16.7], [0.0, 10.45, 17.44], [2.12, 10.43, 17.48], [0.0, 12.5, 18.05], [2.12, 12.46, 18.06], [0.0, 7.77, 18.73], [2.12, 7.75, 18.76], [0.0, 9.77, 19.4], [2.12, 9.75, 19.43], [0.0, 11.77, 20.07], [2.12, 11.76, 20.07], [2.12, 7.08, 20.72], [-0.0, 7.07, 20.75], [2.12, 9.09, 21.39], [0.0, 9.07, 21.41], [2.12, 11.07, 22.08], [0.0, 11.04, 22.09], [2.12, 13.1, 22.68], [0.0, 13.08, 22.7], [2.12, 8.38, 23.44], [-0.0, 8.39, 23.42], [0.0, 10.38, 24.13], [2.12, 10.4, 24.14], [0.0, 12.44, 24.56], [2.12, 12.4, 24.61], [2.12, 1.7, 12.8]], "top_of_the_easiest_route_A": [[2.12, 6.31, 0.65], [0.0, 6.26, 0.69], [2.12, 4.11, 1.06], [0.0, 4.24, 1.18], [0.0, 0.9, 25.52], [2.12, 0.76, 25.64], [0.0, 2.92, 26.01], [2.12, 2.97, 26.06], [2.12, 13.0, 0.65], [0.0, 12.96, 0.69], [2.12, 10.8, 1.06], [0.0, 10.93, 1.18], [0.0, 7.59, 25.52], [2.12, 7.46, 25.64], [0.0, 9.61, 26.01], [2.12, 9.66, 26.06], [2.11, 2.4, 2.1], [-0.01, 2.44, 2.15], [2.11, 0.4, 2.54], [-0.01, 0.39, 2.56], [2.11, 5.1, 3.27], [-0.01, 5.1, 3.28], [-0.01, 3.12, 3.99], [2.1, 3.14, 4.02], [-0.02, 1.09, 4.62], [2.1, 1.12, 4.62], [-0.02, 5.83, 5.28], [2.1, 5.85, 5.32], [-0.02, 3.84, 5.94], [2.1, 3.86, 5.97], [-0.02, 1.86, 6.62], [2.09, 1.86, 6.63], [2.09, 6.57, 7.29], [-0.03, 6.57, 7.29], [2.09, 4.57, 7.93], [-0.03, 4.58, 7.94], [2.09, 2.58, 8.6], [-0.02, 2.6, 8.63], [2.07, 0.58, 9.24], [-0.04, 0.62, 9.3], [2.08, 5.32, 9.95], [-0.04, 5.35, 9.91], [-0.01, 3.33, 10.55], [2.11, 3.27, 10.56], [-0.0, 1.32, 11.26], [2.08, 1.31, 11.24], [-0.04, 6.11, 12.03], [2.11, 6.23, 12.2], [0.2, 4.17, 12.34], [2.14, 4.03, 12.57], [2.12, 0.14, 14.02], [0.11, 0.23, 14.12], [2.23, 2.52, 14.12], [0.41, 2.03, 14.95], [2.17, 4.08, 15.47], [0.1, 4.04, 15.58], [2.14, 6.18, 15.94], [0.02, 6.08, 16.04], [2.16, 1.38, 16.87], [0.04, 1.37, 16.78], [0.03, 3.43, 17.46], [2.17, 3.4, 17.46], [0.02, 5.48, 18.05], [2.14, 5.46, 18.06], [0.03, 0.78, 18.78], [2.15, 0.77, 18.8], [0.02, 2.82, 19.42], [2.14, 2.8, 19.44], [0.02, 4.83, 20.08], [2.14, 4.82, 20.09], [2.13, 0.16, 20.75], [0.02, 0.15, 20.76], [2.13, 2.2, 21.42], [0.02, 2.18, 21.43], [2.13, 4.2, 22.09], [0.01, 4.18, 22.11], [2.13, 6.26, 22.7], [0.01, 6.24, 22.74], [2.12, 1.56, 23.47], [0.01, 1.58, 23.46], [0.01, 3.6, 24.13], [2.12, 3.63, 24.14], [0.01, 5.67, 24.6], [2.12, 5.63, 24.65], [2.11, 9.09, 2.1], [-0.01, 9.13, 2.15], [2.11, 7.09, 2.54], [-0.01, 7.08, 2.56], [2.11, 11.79, 3.27], [-0.01, 11.79, 3.28], [-0.01, 9.82, 3.99], [2.1, 9.84, 4.03], [-0.01, 7.78, 4.61], [2.1, 7.81, 4.62], [-0.02, 12.52, 5.28], [2.1, 12.54, 5.32], [-0.02, 10.54, 5.93], [2.1, 10.55, 5.98], [-0.02, 8.55, 6.62], [2.09, 8.55, 6.63], [2.09, 13.25, 7.28], [-0.03, 13.26, 7.31], [2.09, 11.25, 7.94], [-0.03, 11.27, 7.94], [2.09, 9.28, 8.62], [-0.03, 9.29, 8.64], [2.08, 7.27, 9.26], [-0.03, 7.3, 9.27], [2.08, 12.0, 9.96], [-0.04, 12.04, 9.93], [-0.04, 10.01, 10.58], [2.07, 9.98, 10.66], [-0.1, 7.98, 11.22], [2.04, 8.03, 11.3], [-0.04, 12.82, 12.06], [2.06, 12.76, 12.09], [-0.11, 10.87, 12.38], [2.01, 10.69, 12.54], [2.04, 6.9, 14.03], [-0.14, 6.78, 14.11], [1.28, 8.95, 13.52], [-0.16, 8.73, 14.84], [2.13, 10.75, 15.49], [0.02, 10.73, 15.51], [2.12, 12.75, 16.01], [0.02, 12.78, 16.0], [2.15, 8.08, 16.81], [0.01, 8.07, 16.74], [0.04, 10.12, 17.42], [2.14, 10.05, 17.39], [0.03, 12.17, 18.04], [2.14, 12.14, 18.07], [0.02, 7.47, 18.77], [2.14, 7.44, 18.79], [0.03, 9.51, 19.41], [2.14, 9.49, 19.43], [0.02, 11.52, 20.08], [2.14, 11.51, 20.09], [2.13, 6.86, 20.75], [0.02, 6.84, 20.77], [2.13, 8.89, 21.42], [0.02, 8.87, 21.43], [2.13, 10.9, 22.09], [0.02, 10.87, 22.11], [2.13, 12.95, 22.7], [0.01, 12.93, 22.74], [2.12, 8.26, 23.47], [0.01, 8.27, 23.46], [0.01, 10.29, 24.13], [2.12, 10.32, 24.14], [0.01, 12.36, 24.6], [2.12, 12.32, 24.65], [-0.8, 2.74, 13.65]]}, "notes_on_the_results": {"doubts": ["For Ru as an interstitial, at the boundary: at its highest point along [1-30] the two sides have sheared by 0.5 Å, which one defect couldn't do to a wide boundary, so that barrier may depend on the cell's width.", "For Ru as an interstitial, in the perfect crystal: its lowest form also has Ti of the clean cell over 0.7 Å from any site, as when the guest pushes an atom aside or takes its place."]}, "run_times": ["search for forms and paths on the learned potential PET-MAD (153 atoms): 5,481 s on 16 vCPUs (Intel Xeon).", "r²SCAN relaxations of forms, paths and saddles in the DFT code, 15 runs (153 atoms): 11 to 241 s each on one H100.", "force constants on the learned potential PET-MAD, from which DFT's optimiser starts, 10 runs (153 atoms): 36 to 131 s each on 8 vCPUs (AMD EPYC, Intel Xeon).", "search for forms and paths on the learned potential PET-MAD, 14 runs (129 to 153 atoms): 2 to 3,376 s each on 8 vCPUs (AMD EPYC, Intel Xeon).", "r²SCAN single point, with a search for lower electronic states, in the DFT code, 13 runs (129 to 433 atoms): 31 to 145 s each on one H100.", "PBEsol stresses of the perfect crystal, for its lattice, in the DFT code (2 atoms): 5 s on 16 vCPUs (AMD EPYC).", "PBEsol single point, with a search for lower electronic states, in the DFT code, 5 runs (129 to 153 atoms): 20 to 28 s each on one H100.", "RPBE stresses of the perfect crystal, for its lattice, in the DFT code (2 atoms): 5 s on 16 vCPUs (AMD EPYC).", "RPBE single point, with a search for lower electronic states, in the DFT code, 5 runs (129 to 153 atoms): 20 to 30 s each on one H100.", "r²SCAN single point, with a search for lower electronic states, in the DFT code, 2 runs (128 to 152 atoms): 316 to 600 s each on 16 vCPUs (AMD EPYC).", "PBEsol single point, with a search for lower electronic states, in the DFT code, 2 runs (128 to 152 atoms): 151 to 347 s each on 16 vCPUs (AMD EPYC).", "RPBE single point, with a search for lower electronic states, in the DFT code, 2 runs (128 to 152 atoms): 141 to 306 s each on 16 vCPUs (AMD EPYC).", "r²SCAN relaxations of forms, paths and saddles in the DFT code, 4 runs (129 atoms): 473 to 2,273 s each on 8 vCPUs (AMD EPYC 9755).", "r²SCAN relaxation (129 atoms): 266 s on 8 vCPUs (AMD EPYC 9755).", "r²SCAN relaxation (433 atoms): 30 s on one H100."]}